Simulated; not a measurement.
{"formula": "KCl", "space_group": "Fm-3m", "property": "infrared spectrum", "method": {"name": "r²SCAN+rVV10, from the harmonic vibrations at Γ and the Born charges, with the response to a field in r²SCAN", "program": "dft", "known_error": "In our tests of r²SCAN on 200 measured infrared and Raman lines of 41 crystals, half of the frequencies were within 1.6% and nine in ten within 7%, soft ones worst, but no intensity was compared with a measurement."}, "notes": ["By symmetry, the optical modes are T1u, seen in infrared spectra alone.", "The lines are at their harmonic, transverse frequencies. Stability away from Γ wasn't calculated. Intensities are areas, averaged over directions and for a mole of the formula as it's written. A relative one has the largest as 100. Only the main shares of the kinetic energy are given.", "The remaining notes are on the crystal's structure and ground state.", "The gap of a halide in r²SCAN+rVV10 is typically 25 to 35% too narrow, by our tests."], "caution": "The crystal's structure or ground state is in some doubt; see the notes after the results.", "structure": {"cell": {"a": 6.235}, "sites": [["K", "4a", 0, 0, 0], ["Cl", "4b", 0.5, 0.5, 0.5]], "relaxed_in": "r²SCAN+rVV10", "starting_structure": "a measured one from the Crystallography Open Database"}, "values": {"infrared_active_lines": 1, "strongest_line_cm-1": 155, "its_intensity_km_per_mol": 192, "total_intensity_km_per_mol": 192, "highest_polar_longitudinal_frequency_cm-1": 218, "lines": [{"frequency_cm-1": 155, "symmetry": "T1u", "relative_intensity": 100, "raman_active": false, "kinetic_energy": "Cl 52%, K 48%"}]}, "measured": ["The measured highest infrared-active phonon that isn't an LO mode is 142 cm⁻¹, by far-infrared transmission, on a film (Fuller, thesis, 1965).", "A measured frequency includes anharmonicity, which a harmonic one leaves out, and a mode that the measurement doesn't see can lie higher.", "Measured: zone-centre LO phonon 216 cm⁻¹.", "Measured: zone-centre LO phonon 212 cm⁻¹ (derived from TO frequency and measured dielectric constants, Lyddane-Sachs-Teller relation).", "Measured: zone-centre LO phonon 214 cm⁻¹ (infrared reflectivity oscillator fit)."], "ground_state": {"method": "r²SCAN+rVV10", "program": "dft", "energy_above_hull_meV_per_atom": 0, "magnetic_order": "none"}, "notes_on_the_results": {"notes": ["The measured lines, matched by symmetry and order, are as quoted by Abou Haibeh and Huberman (arXiv:2311.05107).", "The Born charges, as means over directions and each element's atoms, are 1.11 for K and −1.11 for Cl. A flat surface's strongest phonon polariton, at which the permittivity is −1, lies at 201 cm⁻¹.", "The remaining notes are on the crystal's structure and ground state.", "Learned potentials relaxed some other structures of this formula and put them higher, and DFT didn't calculate them, so one may still be lower."]}, "run_times": {"this_property": ["r²SCAN+rVV10 finite-difference Γ-point phonons with their ground state (2 atoms, 5×5×5 k-mesh): 14 s on 4 vCPUs (Intel Xeon).", "r²SCAN DFPT permittivity and Born charges with their ground state (2 atoms, 5×5×5 k-mesh, further k-points of its own for the field's response): 7 s on 4 vCPUs (AMD EPYC).", "Together these used 84 vCPU-seconds."]}}